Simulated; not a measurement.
{"formula": "CuWO4", "space_group": "P2/c", "property": "core-level shift in X-ray photoemission", "of": {"line": "Cu 2p", "reference": "copper, in space group 225"}, "method": {"name": "r²SCAN without spin–orbit coupling, with a core electron lifted to the lowest empty level on one atom in a supercell of 96 atoms, and the valence electrons relaxed (ΔSCF). Our own script subtracts the reference crystal's result", "program": "VASP 6.6.1, with our DFT code and pydefect 0.10.1 for a charged supercell's images", "known_error": "Our only tests on magnets were ten lines of Fe, Co, Ni, NiO, Co₃Sn₂S₂, CuBi₂O₄ and VN (to which r²SCAN gives moments), of which divalent Cu's lay 1.9 eV below the measured one with the electron lifted as here, and the others from 0.7 below to 0.4 above, while in ionic oxides without moments most lines were about 1 eV too high."}, "notes": ["Counted from the valence band's top, as the known error's measurements of such crystals are too, a shift tells as much of that top as of the atom's charge. Counted from the Fermi level, as most spectra are, the line would lie higher by up to that top's real distance from the conduction band. The top is r²SCAN's, whose error differs between kinds of state, so a small shift between two crystals with unlike tops may be the functional's.", "A positive shift is a higher binding energy than the reference's. The initial-state part is from the level's depth in the ground state, and the screening part is positive where the hole is screened less well than in the reference. Satellites, vibrations and surfaces are left out.", "The reference was calculated at its measured structure.", "The remaining notes are on the crystal's structure and ground state.", "r²SCAN can choose the wrong magnetic order, or give one to a crystal that really has none."], "caution": "Some of these results are doubtful; see the notes after them.", "structure": {"cell": {"a": 4.684, "b": 5.508, "c": 5.075, "beta": 95.3}, "sites": [["Cu", "2e", 0, 0.1641, 0.25], ["W", "2f", 0.5, 0.6853, 0.25], ["O", "4g", 0.2495, 0.1089, 0.8691], ["O", "4g", 0.2804, 0.3924, 0.4205]], "relaxed_in": "r²SCAN", "starting_structure": "a calculated one from the Materials Project"}, "values": {"binding_energy_from_the_valence_band_top_eV": 930.56, "binding_energy_shift_eV": -2.14, "initial_state_part_eV": -0.55, "screening_part_eV": -1.59, "counted_from": "the valence band's top", "reference_counted_from": "the Fermi level"}, "ground_state": {"method": "r²SCAN", "program": "our DFT code", "energy_above_hull_meV_per_atom": 16, "magnetic_order": "antiferromagnetic"}, "notes_on_the_results": {"notes": ["Divalent Cu's line probably comes out about 2 eV too low, so even the shift's sign may be wrong.", "The spins were started in the crystal's antiferromagnetic order. The reference, copper, is calculated with no moments allowed, so any shift includes what the moments themselves do. The calculated moment on Cu, if it is real, would split the line into a multiplet. That is left out, since the level is averaged over both spins, so a spectrum's tallest peak may lie elsewhere. The hole changes its atom's valence moment from 0.7 to 0.0 μB. A real line then has satellites, and this is the energy of its best screened part.", "In r²SCAN, whose gaps are usually too narrow, the hole pulls an empty level down to the valence band, and electrons fall into it. That makes the energy less sure than usual. With the core electron taken out, the supercell's charge then spreads through that band, and a point charge's correction for its periodic images doesn't apply. So the energy is a neutral supercell's, in which the core electron stays, and which has no such correction. That stands for photoemission with the lowered level filled, since taking an electron from the valence band's top, far from the hole, costs nothing on this scale. If a real hole pulls such a level down too, its line has satellites, and this is the energy of its best screened part.", "The level's depth is from the crystal's own cell, and the screening part from two runs of the supercell with the same settings, with the hole and without. There the hole's atom is a species of its own, and the others may have softer PAW files. The neutral supercell was run beside a charged one, and is taken since its energy is lower than that one's with the correction. Its valence band's top is placed by a further run of the crystal's own cell, with the other atoms' PAW files.", "The remaining notes are on the crystal's structure and ground state.", "Another structure of this formula, a measured one (COD 2101692) in space group P-1, lies 11 meV per atom below the crystal.", "Without a U, the gap in r²SCAN of a compound with moments on an open d shell can be several times too narrow."]}, "run_times": {"this_property": ["Our DFT code, PBEsol+U DFPT permittivity and Born charges with their ground state (24 atoms, 128 k-points, further k-points of its own for the field's response, spin-polarised): 83 s on 16 vCPUs (AMD EPYC).", "pydefect, image-charge correction: 2 s on 4 vCPUs (AMD EPYC).", "Its runs, timed or not, include those on its reference."]}}